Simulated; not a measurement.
{"formula": "Au3In2Sb", "space_group": "Cmcm", "property": "relaxed structure and formation energy", "method": {"name": "r²SCAN", "program": "our DFT code", "known_error": "On alloys and other crystals with few anions or none in our tests, it missed measured formation enthalpies by 0.05 eV per atom and volumes by 1.5% on average. Its competing phases and elements may have used any of our builds. Put on one zero, their energies agreed within 0.13 meV per atom in nine of ten, but about one magnetic run in fifty ended in another state."}, "notes": ["A learned potential took the relaxation's first steps, and DFT finished it. No distortion of lower symmetry was looked for, except any that an order of spins or orbitals brings, so the crystal may be unstable against one.", "The values with spin–orbit coupling rest on a further run, with no atom moved. All the others leave it out. In our tests on six compounds, our DFT code and VASP differed by 0.01 eV per atom on average in the coupling's effect on the formation energy.", "The hull is built from a list of measured and predicted phases of these elements, in the same method. Most of those were relaxed by a learned potential and then loosely by DFT, which in a few left the potential's cell as it was.", "In our tests the cohesive energies of 22 transition metals missed by 0.4 eV per atom on average, and a compound carries its elements' errors in proportion.", "The states at the Fermi level are averaged over about 0.1 eV.", "A label such as Au1 counts that element's sites, in the structure's order.", "The formation energy is relative to fcc Au, tetragonal In and rhombohedral Sb.", "Our list of phases has no other structure of this formula, so none was compared."], "structure": {"cell": {"a": 13.005, "b": 7.475, "c": 5.62}, "sites": [["Au", "4a", 0, 0, 0], ["Au", "8e", 0.3329, 0, 0], ["In", "8g", 0.1687, 0.1645, 0.25], ["Sb", "4c", 0, 0.6746, 0.25]], "relaxed_in": "r²SCAN", "before_relaxation": {"source": "a calculated one from the Alexandria database", "space_group": "Cmcm", "cell": {"a": 13.298, "b": 7.541, "c": 5.651}, "sites": [["Au", "4a", 0, 0, 0], ["Au", "8e", 0.3341, 0, 0], ["In", "8g", 0.169, 0.1622, 0.25], ["Sb", "4c", 0, 0.6727, 0.25]]}}, "values": {"formation_energy_eV_per_atom": -0.201, "energy_above_hull_meV_per_atom": 4, "cohesive_energy_eV_per_atom": 3.14, "band_gap_eV": 0.0, "states_at_fermi_level_per_eV_per_atom": 0.31, "unenhanced_sommerfeld_coefficient_mJ_per_K2_per_mol_of_atoms": 0.73, "density_g_per_cm3": 11.46, "volume_Å3_per_atom": 22.76, "magnetic_order": "none", "formation_energy_with_spin_orbit_eV_per_atom": -0.212, "band_gap_with_spin_orbit_eV": 0.0, "states_at_fermi_level_with_spin_orbit_per_eV_per_atom": 0.32, "dimensions_of_bonding": 3, "is_polar": false, "nearest_neighbours_Å": {"Au–Au": 2.81, "Au–Sb": 2.81, "Au–In": 2.84}, "neighbours": {"Au1": "2 Sb at 2.81 Å, 2 Au at 2.81 Å and 4 In at 2.88 Å", "Au2": "2 Au at 2.81 Å, 4 In (2 at 2.84 and 2 at 2.87 Å) and 2 Sb at 2.90 Å", "In": "6 Au (2 at 2.84, 2 at 2.87 and 2 at 2.88 Å)", "Sb": "6 Au (2 at 2.81 and 4 at 2.90 Å)"}, "shortest_distances_of_other_pairs_Å": {"In–In": 3.73, "In–Sb": 3.76, "Sb–Sb": 3.84}, "lowest_mixture_of_other_formulas": [{"formula": "Au2InSb", "space_group": "P-6m2", "share_of_atoms": 0.667, "formation_energy_eV_per_atom": -0.167, "structure_is_by_analogy": true}, {"formula": "AuIn", "space_group": "Cmcm", "share_of_atoms": 0.333, "formation_energy_eV_per_atom": -0.28, "structure_is_from": "our own calculations"}], "energy_above_that_mixture_meV_per_atom": 4}, "notes_on_the_results": {"notes": ["The relaxed crystal is itself among the listed phases, one from Alexandria.", "No lower state came from starting with parallel spins."]}, "run_times": {"relaxation_and_ground_state": ["The learned potential PET-MAD, first guess at the structure, which DFT may not use (12 atoms): 14 s on 4 vCPUs (Intel Xeon).", "Our DFT code, r²SCAN single point, 4 runs (12 atoms): from 12 s to 23 s (both of those: 120 k-points, spin-polarised, light settings) on 4 vCPUs (AMD EPYC), summing to 66 s.", "Our DFT code, r²SCAN single point (12 atoms, 336 k-points): 12 s on 16 vCPUs (AMD EPYC).", "Our DFT code, r²SCAN relaxation, 2 runs (12 atoms): 16 s (175 k-points, 6 steps) and 22 s (336 k-points, 5 steps) on 16 vCPUs (AMD EPYC).", "Our DFT code, r²SCAN single point with band energies (12 atoms, 160 k-points, bands at 152 k-points): 18 s on 16 vCPUs (AMD EPYC).", "Our DFT code, r²SCAN single point with density of states (12 atoms, 80 k-points, 640-point k-mesh for the density of states): 16 s on 16 vCPUs (AMD EPYC).", "Our DFT code, r²SCAN+SOC single point with density of states (12 atoms, 80 k-points, 640-point k-mesh for the density of states): 47 s on 16 vCPUs (AMD EPYC).", "Together these used 40 vCPU-minutes."]}}